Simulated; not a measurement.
{"step": "cyclo[CH(O)CHCHCHCHCH]* + O* → cyclo[CCHCH(O)CHCHCH]* + OH*", "face": "Ru(10-15)", "about": "Part of a network of reactions for the thermal atomic layer deposition of Ru on itself. The slab was cut from the crystal at rev-vdW-DF2's lattice (a = 2.711, c = 4.276 Å), and is 7.2 Å thick, with its lowest 50% of atoms held. It has narrow (0001) terraces, between steps of both close-packed sorts. In rev-vdW-DF2's tests of this slab with Cl, CO and an adatom, a finer k-mesh than the energies' moved an energy of adsorption by up to 0.01 eV (0.6%), a wider cell (where the site was the same) by 0.01 eV (0.6%), and more held layers by 0.13 eV (7.0%), where the percentages are of those energies' mean size.", "method": "Plane-wave PAW DFT in our DFT code. rev-vdW-DF2 made the structures and vibrations, from starts that learned potentials proposed, and r²SCAN+rVV10, optB88-vdW and RPBE are single points on those structures. optB88-vdW is close kin to rev-vdW-DF2, so their agreement shows little, and RPBE has no dispersion, so it binds large fragments too weakly. A star marks what is adsorbed. Each fragment is alone in its cell on a clean face, where a film that grows is crowded and rough. Energies are electronic, with no zero-point energy unless they say so. The slab is Ru80, with its lowest 40 atoms held, in a cell of 1.35 nm² by 25 Å, with a dipole correction. Its k-mesh is 2×2 shifted for structures and 3×3 for energies, which are extrapolated from a Gaussian smearing of 0.2 eV. Each energy had a search for lower electronic states. rev-vdW-DF2's also tested for a magnet, and the other methods have spin only where it found one. Wavenumbers are with the slab held still, so by the reduced mass the stretch of a bond to one of its atoms is too low, by up to about half where that atom is much the lighter. Reactants and products are each at their lowest found, and apart, from runs that aren't among those timed here. Atoms count as bonded within 1.22 times the sum of their covalent radii plus 0.1 Å, and hollows of different stacking aren't told apart.", "search": "The learned potential PET-MAD began 18 scans and 40 guesses with the bonds half made, and refined the lowest, which it also tried at 24 other places. Another learned potential climbed from 32 copies of the lowest tops. DFT tried 2 of the lowest paths, and a lower one may exist. Moves between sites and conformers are taken to be faster than the step. One calculator jumped between all these structures, which is the likely cause of any warning on its trajectory's energy.", "known_errors": ["Against 15 barriers of small molecules on Ru, Rh, Ir and NiAl, derived from measurements (three are those of functionals that match molecular beams, one of them RPBE), the mean absolute error was 0.41 eV (46% of the mean size) in rev-vdW-DF2, 0.50 (55%) in r²SCAN+rVV10, 0.35 (39%) in optB88-vdW and 0.16 (18%) in RPBE. On average rev-vdW-DF2 put the 7 from the gas 0.56 eV (77%) too low, the 5 splittings on the surface 0.29 eV (31%) too low and the 3 recombinations 0.28 eV (22%) too high. In rev-vdW-DF2, 29 differences between them of over 0.2 eV (0.87 on average) were 58% off, and 86% had the right sign. So rev-vdW-DF2 missed our pass mark (0.2 eV and 25%, with differences under 50% off and 85% right in sign). RPBE met it. Trends between faces are barely tested. No measured case had a halogen, a precursor or a large ligand, or was on Mo or a silicide.", "A random 162 steps were searched again on PET-MAD alone, about three times as hard and from another seed. In rev-vdW-DF2 its top was over 0.1 eV lower (about 14% of a typical barrier) in 24, and that much higher in 11. Only 10 of the lower ones were converged saddles that lead to the products, and those were at most 0.5 eV lower.", "As a test of the program alone, VASP made r²SCAN+rVV10 single points on the same structures for 1099 steps of smaller fragments without spin. Its barriers differed from our DFT code's by a mean 0.004 eV (0.6% of their mean size), and by at most 0.03."], "outcome": "The top is a saddle that was converged on DFT's forces, with a negative curvature along its mode. DFT relaxations from its two sides gave the structures before and after it. Those could stop at 0.05 eV/Å, so either may be a shelf and no true minimum.", "top_above_the_reactants_eV": {"rev-vdW-DF2": 1.21, "r²SCAN+rVV10": 1.24, "optB88-vdW": 1.28, "RPBE": 1.38, "range": "0.17 eV, 13% of their mean size (0.07 eV without RPBE)"}, "reaction_energy_eV": {"rev-vdW-DF2": 0.42, "r²SCAN+rVV10": 0.37, "optB88-vdW": 0.46, "RPBE": 0.61, "range": "0.24 eV, 52% of their mean size (0.09 eV without RPBE)", "signs": "agree"}, "rates": {"about": "By transition-state theory, at kT/h over the highest in free energy of the top and the two sides, with no tunnelling, diffusion or count of equivalent paths. Where two fragments meet, a constant is per site, and is to be multiplied by both coverages. The adsorbate's atoms vibrate harmonically on a rigid slab, with imaginary modes and those under 50 cm⁻¹ raised to that, which understates the entropy of what is loosely bound.", "°C": [200, 300, 400], "forward": {"rev-vdW-DF2_zero_point_change_to_the_top_eV": -0.16, "rev-vdW-DF2_prefactor_over_the_top_at_300_°C_per_s": "4.4e+12", "log10_rate_constant_per_s": {"rev-vdW-DF2": [1.4, 3.4, 4.9], "r²SCAN+rVV10": [1.0, 3.1, 4.6], "optB88-vdW": [0.6, 2.8, 4.3], "RPBE": [-0.4, 1.9, 3.6], "range": [1.8, 1.5, 1.3], "range_without_RPBE": [0.8, 0.6, 0.6]}}, "backward": {"rev-vdW-DF2_zero_point_change_to_the_top_eV": -0.11, "rev-vdW-DF2_prefactor_over_the_top_at_300_°C_per_s": "2.7e+12", "log10_rate_constant_per_s": {"rev-vdW-DF2": [5.2, 6.5, 7.4], "r²SCAN+rVV10": [4.3, 5.7, 6.7], "optB88-vdW": [4.8, 6.1, 7.0], "RPBE": [5.4, 6.6, 7.5], "range": [1.1, 0.9, 0.8], "range_without_RPBE": [0.9, 0.8, 0.7]}}}, "in_rev-vdW-DF2": {"apart": {"cyclo[CH(O)CHCHCHCHCH]*": "O to 1 Ru; C to 1 Ru (×5)", "O*": "O to 2 Ru", "OH*": "O to 2 Ru", "cyclo[CCHCH(O)CHCHCH]*": "O to 2 Ru; C to 1 Ru (×4); C to 3 Ru"}, "along_the_path": {"before": {"eV_against_the_top_on_the_structures_mesh": -1.05, "parting_C6–H7_Å": 1.09, "forming_H7–O14_Å": 2.6, "bonded": "O to 1 Ru; C to 1 Ru (×5); O to 2 Ru"}, "top": {"eV_against_the_top_on_the_structures_mesh": 0.0, "parting_C6–H7_Å": 1.41, "forming_H7–O14_Å": 1.2, "bonded": "O to 1 Ru; C to 1 Ru (×3); C to 2 Ru; O to 2 Ru"}, "after": {"eV_against_the_top_on_the_structures_mesh": -0.47, "parting_C6–H7_Å": 2.59, "forming_H7–O14_Å": 0.98, "bonded": "O to 1 Ru; C to 1 Ru (×3); C to 3 Ru; O to 2 Ru"}}, "at_the_top": {"bonds_to_the_slab_Å": {"O1–Ru(s)": [1.94], "C4–Ru(s)": [2.13], "C6–Ru(s)": [2.29, 2.39], "C8–Ru(s)": [2.16], "C12–Ru(s)": [2.13], "O14–Ru(s)": [2.0, 2.04]}, "own_bonds_Å": {"O1–C2": 1.43, "C2–C4": 1.53, "C4–C6": 1.45, "C6–C8": 1.47, "C8–C10": 1.44, "C2–C12": 1.52, "C10–C12": 1.44, "H7–O14": 1.2}, "bader_charge_e": -1.58, "bader_charges_e": {"O1": -0.94, "C2": 0.52, "C4": -0.14, "C6": -0.34, "C8": -0.12, "C10": -0.11, "C12": -0.14, "O14": -0.95}, "work_function_eV": {"clean": 4.87, "with_it": 4.74}, "d_band_centre_of_the_bonded_atoms_when_clean_eV": -1.42, "largest_move_of_a_slab_atom_Å": 0.12, "wavenumbers_cm-1": "1340i 115 131 167 233 272 288 362 394 430 461 478 500 525 558 602 647 750 783 796 834 854 905 921 936 970 1048 1067 1100 1177 1218 1250 1258 1290 1307 1339 1368 2830 2972 2985 2991 3044", "structure_Å": "O1 0.00 0.00 1.87; C2 0.99 -0.98 2.16; H3 1.27 -0.83 3.23; C4 2.21 -0.75 1.27; H5 2.69 0.23 1.43; C6 3.06 -1.84 0.81; H7 4.33 -1.26 1.01; C8 2.70 -3.20 1.23; H9 3.50 -3.91 1.46; C10 1.38 -3.45 1.73; H11 1.17 -4.45 2.15; C12 0.44 -2.38 1.97; H13 -0.41 -2.63 2.62; O14 5.38 -0.71 1.21; Ru(s) -0.64 0.10 0.04; Ru(s) 1.63 -0.98 -0.77; Ru(s) 3.98 -2.10 -1.37; Ru(s) 1.94 -3.71 -0.73; Ru(s) -0.37 -2.62 0.01; Ru(s) 5.97 0.75 -0.08; Ru(s) 6.35 -1.85 -0.12"}}, "run_times": ["a search for a fragment's poses with the learned potential PET-MAD (93 atoms): 620 s on 16 vCPUs (AMD EPYC).", "a search for a step's saddles with the learned potential PET-MAD (94 atoms): 489 s on 16 vCPUs (AMD EPYC).", "rev-vdW-DF2 search for a saddle and its ends in our DFT code, with the learned potential PET-MAD choosing the steps (94 atoms): 1,334 s on 16 vCPUs (Intel Xeon).", "rev-vdW-DF2 relaxation of a slab in our DFT code (80 atoms): 45 s on 16 vCPUs (AMD EPYC).", "rev-vdW-DF2 single point on a slab in our DFT code, with a search for lower electronic states, 3 runs (80 to 94 atoms): 31 to 763 s each on 16 vCPUs (AMD EPYC).", "r²SCAN+rVV10 single point on a slab in our DFT code, with a search for lower electronic states, 2 runs (80 to 94 atoms): 170 to 411 s each on 16 vCPUs (AMD EPYC, Intel Xeon).", "optB88-vdW single point on a slab in our DFT code, with a search for lower electronic states, 2 runs (80 to 94 atoms): 45 to 96 s each on 16 vCPUs (AMD EPYC).", "RPBE single point on a slab in our DFT code, with a search for lower electronic states, 2 runs (80 to 94 atoms): 39 to 86 s each on 16 vCPUs (AMD EPYC, Intel Xeon).", "searches for saddles and their ends with a learned potential, and not DFT (94 atoms): 17 s on one shared H100.", "rev-vdW-DF2 force constants of an adsorbate by finite differences in our DFT code, 3 runs (94 atoms): 915 to 2,262 s each on 16 vCPUs (Intel Xeon)."]}